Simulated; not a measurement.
{"formula": "BaGd2S4", "space_group": "Pnma", "property": "band gap", "method": {"name": "HSE06, without phonons or spin–orbit coupling", "program": "dft", "known_error": "In our tests on 150 semiconductors to which it gave 1 to 4 eV, HSE06 missed the measured gap by 0.3 eV on average, and was up to about 1 eV too narrow in ionic ones."}, "notes": ["HSE06 with spin–orbit coupling isn't set up here for magnets.", "The remaining notes are on the crystal's structure and ground state.", "r²SCAN+rVV10 can choose the wrong magnetic order, or give one to a crystal that really has none."], "caution": "The crystal's structure or ground state is in some doubt; see the notes after the results.", "structure": {"cell": {"a": 12.236, "b": 4.077, "c": 14.593}, "sites": [["Ba", "4c", 0.2442, 0.25, 0.1605], ["Gd", "4c", 0.0717, 0.25, 0.3919], ["Gd", "4c", 0.0777, 0.25, 0.8972], ["S", "4c", 0.0798, 0.25, 0.5786], ["S", "4c", 0.2908, 0.25, 0.8318], ["S", "4c", 0.3725, 0.25, 0.5224], ["S", "4c", 0.4804, 0.25, 0.2827]], "relaxed_in": "r²SCAN+rVV10", "starting_structure": "a calculated one from the Materials Project"}, "values": {"band_gap_eV": 2.62, "gap_type": "direct", "valence_top_at": "Γ", "conduction_bottom_at": "Γ", "least_direct_gap_eV": 2.62, "band_gap_with_spin_orbit_eV": null}, "ground_state": {"method": "r²SCAN+rVV10", "program": "dft", "energy_above_hull_meV_per_atom": 0, "band_gap_eV": 2.07, "magnetic_order": "antiferromagnetic", "kind_of_order_is_decided_in_this_method": false}, "notes_on_the_results": {"notes": ["The remaining notes are on the crystal's structure and ground state.", "The magnetic order is undecided, since the lowest states are too close to rank with confidence.", "The gap depends on the order: in r²SCAN+rVV10 and on the same k-points, another state, with a net moment of 3.5 μB per formula unit, has a gap that is 0.06 eV narrower."]}, "run_times": {"this_property": ["HSE06 single point with band energies (28 atoms, 12 k-points, bands at 2 k-points, spin-polarised): 1.7 min on 32 vCPUs (AMD EPYC)."]}}